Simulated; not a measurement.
{"formula": "TiSnSe2", "space_group": "R-3m", "property": "magnetic moments under pressure", "method": {"name": "r²SCAN, from cells of slightly less and more volume with the shape and atoms relaxed, at 0 K", "program": "dft", "known_error": "In our tests of r²SCAN on three strongly magnetic metals, the net moment's fall with pressure was within 12% of the measured one in two of them, but three times too small in YFe₂, and in 29 crystals whose d ln m/d ln V was 1 or more, another meta-GGA found no magnetic order in half, and typically differed by a factor of two in the rest."}, "notes": ["The values leave out spin–orbit coupling.", "The remaining notes are on the crystal's structure and ground state.", "Without a U, r²SCAN can turn an insulating sulfide or selenide with moments into a metal, as r²SCAN did GaV₄S₈ in our tests, though most such metals had no gap in HSE06 either."], "caution": "Some of these results are doubtful; see the notes after them.", "values": {"log_moment_slope_with_log_volume": null, "hydrostatic_bulk_modulus_GPa": 50.8}, "structure": {"cell": {"a": 3.531, "c": 26.896}, "sites": [["Ti", "3a", 0, 0, 0], ["Sn", "3b", 0, 0, 0.5], ["Se", "6c", 0, 0, 0.3905]], "relaxed_in": "r²SCAN", "starting_structure": "a calculated one from the Alexandria database"}, "ground_state": {"method": "r²SCAN", "program": "dft", "energy_above_hull_meV_per_atom": 71, "magnetic_order": "antiferromagnetic", "kind_of_order_is_decided_in_this_method": false}, "notes_on_the_results": {"notes": ["With 2% less and more volume (steps of 0.02 in ln V), and the shape and atoms relaxed, in the same magnetic order, the pressure changes by +1.02 and −1.01 GPa, which is a bulk modulus of 50.8 GPa. Each 1% of volume changes a by 0.39% and c by 0.23%.", "The integral of the spin density's size, which is 0.18 μB per atom, changes by −14.44% when squeezed and by +3.31% when stretched. Those make no single slope, as where the spin state changes. The squeezed side alone gives a d ln m/d ln V of 7.22 and the stretched side 1.66, and neither counts as a result.", "Its elastic constants give a hydrostatic bulk modulus of 46.1 GPa instead, so the modulus and any slopes are rough.", "The remaining notes are on the crystal's structure and ground state.", "The magnetic order is undecided, since the lowest states are too close to rank with confidence. DFT often gives a metal weak moments that the real one lacks, so this one's may not be real."]}, "run_times": {"this_property": ["r²SCAN relaxation in a fixed cell, 7 runs (8 atoms, 484 k-points, spin-polarised): from 7 s to 24 s (both of those: 3 steps) on 16 vCPUs, summing to 92 s."]}}